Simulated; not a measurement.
{"formula": "SnP2S6", "space_group": "R3", "property": "the gap in a hybrid whose exact exchange follows the crystal's screening at every distance", "method": {"name": "a range-separated dielectric-dependent hybrid, starting from the crystal as relaxed in r²SCAN+rVV10", "program": "dft", "run_in": "DD-RSH-CAM with spin–orbit coupling", "in_general": "DD-RSH-CAM (Chen et al., 2018, Phys. Rev. Materials 2, 073803) has full exact exchange at short range, and at long range a share 1/ε∞, by r²SCAN. Elements beyond Ni bring spin–orbit coupling, except beside some lanthanides. Zero-point motion is omitted. On 37 semiconductors without O or Cu, at measured cells, its mean error was 0.16 eV, and plain HSE06's 0.22. Many oxides' gaps are 0.5 to 1 eV too wide. The DFT code gives the permittivity, the screening and the levels. Our own scripts fit the range, and find the band edges, taking levels between the k-mesh's points from a like hybrid of shorter range."}, "values": {"band_gap_by_DD-RSH-CAM_in_eV": 2.58, "excess_of_the_least_direct_gap_over_the_band_gap_by_DD-RSH-CAM_in_eV": 0.25, "electronic_permittivity_by_r²SCAN": 6.22, "inverse_range_of_the_screening_in_Å⁻¹": 1.25}, "structure": {"cell": {"a": 6.017, "c": 19.484}, "sites": [["Sn", "3a", 0, 0, 0], ["P", "3a", 0, 0, 0.2757], ["P", "3a", 0, 0, 0.3896], ["S", "9b", 0.0122, 0.3393, 0.0845], ["S", "9b", 0.0132, 0.676, 0.9148]], "relaxed_in": "r²SCAN+rVV10", "starting_structure": "a calculated one from the Materials Project"}, "notes_on_the_results": {"notes": ["The DFT code calculated the crystal as relaxed in r²SCAN+rVV10, with no atom moved, and made its orbitals self-consistent in the dielectric-dependent hybrid DD-RSH-CAM. Here its share of exact exchange falls from 100% at short range to 16.1% at long range, and the rest is PBE's. The share is half way down when two electrons are 0.38 Å apart.", "The share at long range is the inverse of the electronic permittivity, which by perturbation theory in r²SCAN is 6.22, the mean of the principal values 4.69, 6.98 and 6.98.", "The inverse range, μ = 1.25 Å⁻¹, is fitted to the screening, as calculated at 858 wavevectors in the random-phase approximation on r²SCAN's bands.", "Band gap in DD-RSH-CAM, with spin–orbit coupling: 2.58 eV, indirect, from a point near k = (0.33, 0.33, 0.5) to Γ. The least direct gap is 2.83 eV, at a point near k = (0.66, −0.35, 0.21). Without the coupling the band gap is 2.59 eV. Here k is in the reciprocal axes of the conventional cell."]}, "run_times": {"this_calculation": ["r²SCAN DFPT permittivity and Born charges with their ground state (9 atoms, 81 k-points, further k-points of its own for the field's response): 18 s on 4 vCPUs (AMD EPYC 9R45).", "RPA@r²SCAN dielectric matrix at one q-point with its ground state (9 atoms, 4 k-points, 849 empty bands, 150 eV screening cutoff): 10 s on 16 vCPUs (AMD EPYC).", "DD-RSH-CAM single point (9 atoms, 4×4×4 k-mesh): 39 s on 16 vCPUs (AMD EPYC).", "DD-RSH-CAM's screened stand-in single point with band energies (9 atoms, 4×4×4 k-mesh, bands at 4 k-points): 58 s on 16 vCPUs (AMD EPYC).", "r²SCAN+SOC single point with band energies (9 atoms, 32 k-points, with a search for the band edges over many further k-points): 3 s on one H100 GPU.", "DD-RSH-CAM+SOC single point (9 atoms, 4×4×4 k-mesh): 2.4 min on 16 vCPUs (AMD EPYC).", "DD-RSH-CAM's screened stand-in+SOC single point with band energies (9 atoms, 4×4×4 k-mesh, bands at 3 k-points): 3.5 min on 16 vCPUs (AMD EPYC).", "Together these used 2.1 vCPU-hours and 3 s of an H100."]}}